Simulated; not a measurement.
{"formula": "Pd3Cu2Ag", "space_group": "P4/mmm", "property": "Bader charges", "method": {"name": "r²SCAN, with Bader's analysis of the density", "program": "our DFT code", "known_error": "In our tests on over 100 crystals, our DFT code's and VASP's mean charges of an element differed by 0.01 e in the median, and by about 0.3 e at most, in perchlorates, where our DFT code's match a calculation with all the electrons."}, "notes": ["Sites are numbered by element in the order of the structure's list, and are given only where an element's atoms differ by 0.05 e or more.", "A Bader charge is not an oxidation state: in a salt it's usually smaller, and in an alloy it also counts how the atoms share the space.", "Our own script averages the atoms' charges, and gives any maximum of the density on a bond between two like atoms of a non-metal or metalloid to those atoms.", "Electrons between the atoms, as in an electride, count as an atom's unless the density has a maximum there."], "structure": {"cell": {"a": 2.807, "c": 10.788}, "sites": [["Pd", "1a", 0, 0, 0], ["Pd", "2g", 0, 0, 0.3113], ["Cu", "2h", 0.5, 0.5, 0.1561], ["Ag", "1d", 0.5, 0.5, 0.5]], "relaxed_in": "r²SCAN", "starting_structure": "a calculated one from the Alexandria database"}, "values": {"mean_charges_e": {"Pd": -0.22, "Cu": 0.26, "Ag": 0.12}, "charges_of_unlike_sites_e": {"Pd1": -0.26, "Pd2": -0.2}, "mean_basin_volumes_Å3": {"Pd": 15.9, "Cu": 10.9, "Ag": 15.6}}, "ground_state": {"method": "r²SCAN", "program": "our DFT code", "energy_above_hull_meV_per_atom": 14, "magnetic_order": "none"}, "run_times": {"this_property": ["Our DFT code, r²SCAN single point with Bader charges (6 atoms, 972 k-points): 19 s on 4 vCPUs (AMD EPYC)."]}}